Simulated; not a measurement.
{"formula": "Li12Mn2O9", "space_group": "P1", "property": "magnetic ground state among collinear orders", "method": {"name": "r²SCAN+U (U = 1.7 eV on Mn)", "program": "dft", "known_error": "On oxides and halides with a U in our tests, it told rightly whether a magnet has a net moment or is an antiferromagnet in 158 of 184, missed measured ordered moments by 0.3 μB on average, and gave an order to 10 of 11 that really have none. Its competing phases and elements may have used any of our builds. Put on one zero, their energies agreed within 0.13 meV per atom in nine of ten, but about one magnetic run in fifty ended in another state."}, "notes": ["The moments are spins alone, and a site's is that within a sphere whose radius is about 0.4 of its atom's shortest bond.", "A label such as Mn1 counts that element's sites, in the structure's order.", "In our tests on oxides, the gap in r²SCAN with a U missed measured ones by 0.5 eV on average, and was about as often too wide as too narrow."], "caution": "Some of these results are doubtful; see the notes after them.", "values": {"magnetic_order": "ferromagnetic", "kind_of_order_is_decided_in_this_method": true, "net_moment_μB_per_formula_unit": 8.0, "magnetisation_T": 0.42, "site_moments_μB": {"Mn1": 3.13, "Mn2": 3.1, "O1": 0.04, "O2": 0.06, "O3": 0.04, "O4": 0.04, "O5": 0.05, "O6": 0.07, "O7": 0.04, "O8": 0.05}, "list_of_orders": [{"order": "parallel spins", "energy_meV_per_magnetic_atom": 0}, {"order": "spins opposed in none of the Mn1–Mn2 pairs at 4.86 Å, none at 5.16 Å, none at 5.23 Å and all at 5.25 Å", "energy_meV_per_magnetic_atom": 1.1}, {"order": "spins opposed in all of the Mn1–Mn2 pairs at 4.86 Å, none at 5.16 Å, none at 5.23 Å and all at 5.25 Å", "energy_meV_per_magnetic_atom": 1.3}, {"order": "spins opposed in all of the Mn1–Mn2 pairs at 4.86 Å, none at 5.16 Å, none at 5.23 Å and none at 5.25 Å", "energy_meV_per_magnetic_atom": 1.3}]}, "structure": {"cell": {"a": 5.569, "b": 5.659, "c": 8.019, "alpha": 87.54, "beta": 87.01, "gamma": 62.47}, "sites": [["Li", "1a", 0, 0, 0], ["Li", "1a", 0.0087, 0.6605, 0.8278], ["Li", "1a", 0.0454, 0.3683, 0.1356], ["Li", "1a", 0.2721, 0.0946, 0.8186], ["Li", "1a", 0.3176, 0.9726, 0.3112], ["Li", "1a", 0.3423, 0.7148, 0.6578], ["Li", "1a", 0.5973, 0.1108, 0.1425], ["Li", "1a", 0.6621, 0.4035, 0.3221], ["Li", "1a", 0.6742, 0.9808, 0.6606], ["Li", "1a", 0.6935, 0.3345, 0.8066], ["Li", "1a", 0.9235, 0.7464, 0.3219], ["Li", "1a", 0.9748, 0.059, 0.5108], ["Mn", "1a", 0.2762, 0.366, 0.4985], ["Mn", "1a", 0.5926, 0.705, 0.0147], ["O", "1a", 0.0226, 0.3329, 0.3732], ["O", "1a", 0.2559, 0.7031, 0.4235], ["O", "1a", 0.3186, 0.0412, 0.0622], ["O", "1a", 0.3619, 0.3584, 0.7183], ["O", "1a", 0.6125, 0.0768, 0.4094], ["O", "1a", 0.6233, 0.7129, 0.7768], ["O", "1a", 0.7222, 0.3474, 0.0653], ["O", "1a", 0.8918, 0.7454, 0.0891], ["O", "1a", 0.9972, 0.9976, 0.7475]], "relaxed_in": "r²SCAN+U (U = 1.7 eV on Mn)", "starting_structure": "a calculated one from the Materials Project"}, "ground_state": {"method": "r²SCAN+U", "program": "dft", "energy_above_hull_meV_per_atom": 91}, "notes_on_the_results": {"notes": ["By their coarse meshes of k-points, the list's energies can be several meV off.", "This is the lowest state found from 17 collinear starts. The list's distances and energies, per Mn, are from rougher runs with fewer k-points, on the structure relaxed from parallel spins. With the full k-points, and relaxed only where that promised a gain, the best other state lies 1.1 meV per Mn higher. The list leaves out further states, from +1.4 up.", "The electrons with a U may settle in several states, and this is the lowest that a search found in this cell."]}}